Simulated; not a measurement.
{"formula": "Ta3AlC2", "space_group": "P6_3/mmc", "property": "dilute substitutional solute", "of": {"solute": "Ir"}, "method": {"name": "r²SCAN supercell, relaxed in a fixed cell and corrected for its strain", "program": "dft", "known_error": "In pure non-magnetic metals, plain r²SCAN missed 22 measured heats of solution by 0.13 eV on average and up to 0.5, 32 changes of volume by 0.6 Å³ and up to 3.8, with transition metals' the worst, and 18 bindings with a vacancy by 0.07 eV and up to 0.2, and all three heats at saturation were 0.3 to 0.7 eV too high; no compound was checked."}, "notes": ["One atom of Ir took the place of one of Al or Ta or C in a supercell of 108 atoms that repeats every 9.3 Å, and the atoms were relaxed in the fixed cell. Each of four unlike sites was calculated.", "An element's sites are numbered in the order in which the structure lists them.", "The values leave out spin–orbit coupling."], "caution": "Some of these results are doubtful; see the notes after them.", "structure": {"cell": {"a": 3.088, "c": 19.189}, "sites": [["Ta", "2a", 0, 0, 0], ["Ta", "4f", "1/3", "2/3", 0.1342], ["Al", "2b", 0, 0, 0.25], ["C", "4f", "1/3", "2/3", 0.5682]], "relaxed_in": "r²SCAN", "starting_structure": "a measured one from the Crystallography Open Database"}, "values": {"replaces": "Al", "heat_of_solution_from_its_element_eV": 0.5, "chemical_potential_of_the_replaced_atom_for_that_heat_from_its_element_eV": -0.37, "heat_of_solution_at_saturation_eV": 2.75, "change_of_volume_Å3_per_solute_atom": 1.5}, "ground_state": {"method": "r²SCAN", "program": "dft", "energy_above_hull_meV_per_atom": 0, "magnetic_order": "none"}, "notes_on_the_results": {"notes": ["Its heat of solution on Al is 0.50 eV, counted from fcc Ir (space group Fm-3m). That is for the growth of the host that favours the solute most, with a chemical potential, counted from the element at 0 K, of −0.37 eV for Al, in equilibrium with solid Ta₄C₃ from our own calculations and solid Ta₂C from the Materials Project. The heat would be 1.50 eV on Ta2, 4.81 eV on Ta1 and 5.26 eV on C, in the growth that favours each. So those differences needn't be site preferences. The Ir prefers the site of Al to that of Ta2 by 1.36 eV where the host is grown poorest in Al or C, and the site of Al to that of Ta2 by 0.79 eV where it is poorest in Ta. At saturation the heat on Al is 2.75 eV, with chemical potentials, counted from the elements at 0 K, of −2.16 eV for Ir and −0.28 eV for Al, in equilibrium with solid Ta₆C₅ (structure by analogy) and solid Ta₃IrAl₂C (structure by analogy). That heat depends on how stable solid Ta₆C₅ and solid Ta₃IrAl₂C really are, for which only a predicted structure was used. The higher the heat at saturation, the less dissolves.", "With the Ir on Al, relaxing moves the nearest atoms: 6 Ta by 0.01 Å outwards on average; 6 Al by between 0.14 Å inwards and 0.02 Å outwards. The Ir ends 0.68 Å off the site, and as nearest neighbours has 4 Al at 2.55 to 3.04 Å and 4 Ta at 2.74 Å. By the cell's stress and the host's bulk modulus, each atom of Ir would swell the crystal by 1.5 Å³, or 12% of a mean atom's volume. The Ir has next to no moment.", "On Ta2 the Ir would change the volume by −1.5 Å³, and has 3 C at 2.22 Å. On Ta1 it would change the volume by −1.2 Å³, and has 6 C at 2.21 Å. On C it would change the volume by +20.2 Å³, and has 6 Ta at 2.34 to 2.66 Å.", "No site between the atoms was calculated. Each cell was relaxed again after the Ir had been pushed 0.3 Å off its place, so that no symmetry could hold it. That lowered the cell's energy by 0.12 eV for the lone Ir on Al, and the results above are for that form. A lower form may still have been missed. Zero-point motion and the entropy of vibrations are left out."]}, "run_times": {"this_property": ["Choice of a supercell: 2 s on 16 vCPUs (AMD EPYC).", "r²SCAN single point, 2 runs (12 atoms, 1,323 k-points): 10 to 13 s each on 4 vCPUs (Intel Xeon 6975P-C).", "r²SCAN single point, 11 runs: from 8 s (12 atoms, 1,323 k-points) to 9.7 min (108 atoms, 147 k-points) on 16 vCPUs (AMD EPYC), summing to 31 min.", "r²SCAN relaxation in a fixed cell, 13 runs (108 atoms, 18 k-points): from 42 s (4 steps) to 4.1 min (8 steps) on 16 vCPUs (AMD EPYC), summing to 28 min.", "Together these used 16 vCPU-hours.", "Its runs, timed or not, include those on the perfect crystal, but not any shared ones behind its elements' energies and its competing phases."]}}